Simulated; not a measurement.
{"material": "amorphous Ni₅₆Y₃₆Si₈", "family": "amorphous metals", "design": {"base": "Ni", "second": "Y", "second_percent": 36, "third": "Si", "third_percent": 8, "fourth": null, "fourth_percent": 0}, "nominal_atomic_percent": {"Ni": 56.0, "Si": 8.0, "Y": 36.0}, "method": "The learned potential PET-MAD-S 1.6 cooled 6 melts of about 100 atoms (starting temperature 2000 to 2200 K) at 22 to 25 K/ps, with its pressure corrected to DFT's, to 45% of their starting temperature, and then to 300 K in a few ps. r²SCAN then relaxed each glass's atoms and volume at 0 K. So fast a quench leaves more disorder than a real glass has, and the composition may really crystallise or unmix. VASP then calculated the cells in r²SCAN at one k-point, without spin. A cell counts as relaxed if no force is over 0.15 eV/Å. For the moduli, our DFT code relaxed the atoms of each cell further, to a tolerance of 0.01 eV/Å, in r²SCAN at one k-point, at VASP's volume and with spin treated as in VASP. In the cells that gave moduli, atoms moved by up to 0.33 Å, so some of the moduli are of a slightly different structure from the other values'. Our DFT code then relaxed the atoms again under each of six strains, at ±1%. A cell gives no moduli if an atom then moves by over 0.15 Å. The cells that stay elastic may be stiffer than the others. A standard error from two or three cells can be far too small. One k-point is coarse for a metal, so a finer mesh could move the moduli either way. The moduli are Voigt's averages, an upper bound. Neighbours are counted within the mean of their solid-angle shells, and their means are over the atoms. The mean bond length averages each kind of bond's median. In the list of neighbours alone, the pairs of Y with any metal are instead counted up to the first minimum in each pair's radial distribution function, pooled over our metallic glasses: 3.90 Å for Ni–Y and 4.48 Å for Y–Y. Those minima are broad, and cutoffs that were 0.1 Å shorter would lower the count around Y by 2%. The longest of those pairs needn't touch. The solid-angle shells leave out a large atom's furthest neighbours, so the mean coordination number is under this list's average of 12.9, and the mean bond length is shorter than it would be over this list's pairs. Counts up to those minima weren't in the check against measurements. The formation energy is from the elements' crystals and molecules, whose runs had their own cutoff and k-meshes, with no correction.", "check_against_measurements": {"summary": "Against measurements on amorphous metals, this method's mean error, and its root-mean-square error in a change, were: density 3% high and 9% (31 cases); Young's modulus 9% low and 17% (58 cases, and 2 with no value). Over amorphous materials of all sorts, they were 1% high and 2% for 50 bond lengths, and 1% high and 13% for 53 coordination numbers. No formation energy or thermal conductivity was compared. Magnetisations were compared almost only for alloys rich in Fe, Co and Ni. The spins start parallel, so a dilute alloy can keep a moment here and really be no ferromagnet, as Co₄₅Y₅₅ did, with 0.12 T. Moduli for which DFT relaxed the atoms under strain, as here, weren't compared with measurements. In those that were, a learned potential proposed how the atoms shift, which relaxes them less fully, and so gives stiffer values. So this record's method is probably further below measured moduli, on average, than that comparison shows.", "properties": {"density": {"bar": "missed, with an error in a change of 9%, against a bar of 5.5% and 80% for predicting no change", "least_change_taken_as_resolved": "10%"}, "Young's modulus": {"bar": "unchecked", "least_change_taken_as_resolved": "22%"}}}, "density_g_per_cm3": {"mean": 6.398, "standard_error": 0.01, "cells": 6}, "youngs_modulus_gpa": {"mean": 63.826, "standard_error": 4.338, "cells": 3}, "mean_coordination": {"mean": 11.307, "standard_error": 0.015, "cells": 6}, "mean_bond_length_angstrom": {"mean": 2.865, "standard_error": 0.003, "cells": 6}, "formation_energy_ev_per_atom": {"mean": -0.375, "standard_error": 0.002, "cells": 6}, "reuss_lower_bound_on_youngs_modulus_gpa": 59.606, "neighbours": {"Ni": {"Ni": {"number": 4.25, "median_distance_angstrom": 2.503}, "Si": {"number": 0.688, "median_distance_angstrom": 2.326}, "Y": {"number": 5.682, "median_distance_angstrom": 2.92}}, "Si": {"Ni": {"number": 4.812, "median_distance_angstrom": 2.326}, "Y": {"number": 5.396, "median_distance_angstrom": 3.069}}, "Y": {"Ni": {"number": 8.838, "median_distance_angstrom": 2.92}, "Si": {"number": 1.199, "median_distance_angstrom": 3.069}, "Y": {"number": 7.13, "median_distance_angstrom": 3.658}}}, "notes_on_the_results": {"remarks": ["Cell 1 gave no elastic constants. An atom moved by over 0.15 Å under a strain of 1%, which doesn't count as elastic.", "Cell 2 gave no elastic constants. An atom moved by over 0.15 Å under a strain of 1%, which doesn't count as elastic.", "Cell 5 gave no elastic constants. An atom moved by over 0.15 Å under a strain of 1%, which doesn't count as elastic."]}, "run_times": ["tight r²SCAN relaxation in our DFT code, 6 runs (100 atoms): 34 to 82 s each on 16 vCPUs (AMD EPYC, Intel Xeon).", "r²SCAN relaxations in our DFT code at a strain of each sign, 23 runs (100 atoms): 64 to 372 s each on 16 vCPUs (AMD EPYC, Intel Xeon)."]}